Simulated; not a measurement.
{"formula": "YPd3S4", "space_group": "Pm-3n", "property": "vacancy", "of": {"defect": "Y vacancy", "charge": 0}, "method": {"name": "r²SCAN supercell, relaxed in a fixed cell", "program": "dft", "known_error": "In 25 pure metals the vacancy's energy was 0.3 eV from the measured one on average and up to 1.1 eV off; no alloy or metallic compound was checked, and of magnetic compounds only two oxides, whose O vacancies were 0.3 and 0.9 eV too high."}, "notes": ["It is in a supercell of 48 atoms that repeats every 9.4 Å.", "In the compound the chemical potential of Y is at most its element's, and wherever it is lower, the vacancy costs less by as much."], "caution": "Some of these results are doubtful; see the notes after them.", "structure": {"cell": {"a": 6.672}, "sites": [["Y", "2a", 0, 0, 0], ["Pd", "6c", 0.25, 0, 0.5], ["S", "8e", 0.25, 0.25, 0.25]], "relaxed_in": "r²SCAN", "starting_structure": "a calculated one from the Materials Project"}, "values": {"formation_energy_with_its_atom_put_in_its_element_eV": 5.19, "the_same_with_no_atom_moved_eV": 5.56, "element_as": "hcp Y (space group P6_3/mmc, ferromagnetic in r²SCAN, unlike the real metal; the moments lower that metal by about 40 meV per Y atom)", "change_of_net_moment_muB": 0.0}, "ground_state": {"method": "r²SCAN", "program": "dft", "energy_above_hull_meV_per_atom": 4, "magnetic_order": "none"}, "notes_on_the_results": {"notes": ["The energy with no atom moved is rough, since it adds the gain by relaxing as found on the relaxation's coarser k-points.", "Relaxing moves the nearest atoms: 8 S by 0.10 Å outwards on average.", "The final run's finer k-points raised the vacancy's energy by 0.17 eV, which is included. A learned potential (PET-OMat) gave DFT its first guess, and found no other low minimum by pushing the atoms around this vacancy."]}, "run_times": {"this_property": ["The learned potential PET-OMat, relaxations of a supercell with a vacancy (47 atoms, 1 defect position): 37 s on 16 vCPUs (AMD EPYC).", "r²SCAN relaxation in a fixed cell, 2 runs (18 k-points): 17 s (48 atoms, 4 steps) and 22 s (47 atoms, 5 steps) on 16 vCPUs (AMD EPYC).", "r²SCAN single point, 4 runs (47 atoms): from 13 s (18 k-points) to 41 s (144 k-points) on 16 vCPUs (AMD EPYC), summing to 1.7 min.", "r²SCAN single point, 2 runs (16 atoms): 9 s (54 k-points) and 20 s (432 k-points) on 4 vCPUs (AMD EPYC).", "Together these used 49 vCPU-minutes.", "Its runs, timed or not, include those on the perfect crystal, but not any shared ones behind its element's energy."]}}